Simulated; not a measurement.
{"fragment": "HCl", "formula": "HCl", "covered_by": "Cl*, 7 in the cell, or 7.0 a nm²", "face": "Rh(111)", "about": "Part of a network of reactions for the thermal atomic layer deposition of Rh on itself. The slab was cut from the crystal at rev-vdW-DF2's lattice (a = 3.811 Å), and is 6.6 Å thick, with its lowest 50% of atoms held. In rev-vdW-DF2's tests of this slab with Cl, CO and an adatom, a finer k-mesh than the energies' moved an energy of adsorption by up to 0.01 eV (0.6%), a wider cell (where the site was the same) by 0.04 eV (2.1%), and more held layers by 0.06 eV (3.0%), where the percentages are of those energies' mean size. The clean slab has no moment in rev-vdW-DF2, but r²SCAN+rVV10 has a magnetic state that is 3 meV an atom lower, which isn't used.", "method": "Plane-wave PAW DFT in our DFT code. rev-vdW-DF2 made the structures and vibrations, from starts that learned potentials proposed, and r²SCAN+rVV10, optB88-vdW and RPBE are single points on those structures. optB88-vdW is close kin to rev-vdW-DF2, so their agreement shows little. RPBE has no dispersion, so it binds large fragments too weakly, to the slab and to each other. A star marks what is adsorbed. Energies are electronic, with no zero-point energy unless they say so. PET-MAD ran with D3 dispersion. The slab is Rh64, with its lowest 32 atoms held, in a cell of 1.01 nm² by 25 Å, with a dipole correction. Its k-mesh is 2×2 shifted for structures and 3×3 shifted for energies, which are extrapolated from a Gaussian smearing of 0.2 eV. Each energy had a search for lower electronic states. rev-vdW-DF2's also tested for a magnet, and the other methods have spin only where it found one. In a bond or a structure the slab's atoms are marked (s) and the layer's (l), and z is from the slab's highest atom under the layer alone. Atoms count as bonded within 1.22 times the sum of their covalent radii plus 0.1 Å, and hollows of different stacking aren't told apart. Wavenumbers are with the slab held still, so by the reduced mass the stretch of a bond to one of its atoms is too low, by up to about half where that atom is much the lighter. The layer is held still too, so the stretch of a heavy atom's bond to one of its light atoms can be several times too low. The layer's copies are spectators, and whatever the equation names is added to them. Every structure has that same count, which stay whole on the slab but are arranged anew, and its energy is taken against the layer alone, as its own search arranged it, which needn't be the lowest way. What is added can squeeze the spectators into the rest of a small cell, which can cost more than on a wide face at this coverage. Only a metal atom that is added, bare or in a complex, may bond to spectators, and not if one of its ligands is their like. Any other bond to one counts as another species, and so as another step. Whether such a layer would form, or last at a process's temperature, isn't tested here.", "the_layer_alone_in_rev-vdW-DF2": {"copies_by_their_bonds": {"Cl to 2 Rh": 5, "Cl to 3 Rh": 2}}, "known_errors": ["Against 9 binding energies of H, O and small molecules on Ru, Rh and Ir, derived from measurements, the mean absolute error was 0.33 eV (29% of the mean size) in rev-vdW-DF2, 0.49 (43%) in r²SCAN+rVV10, 0.33 (29%) in optB88-vdW and 0.29 (25%) in RPBE. In rev-vdW-DF2, all of them were too strong. RPBE's error is mostly that of NH₃ and two alkanes, which it binds too weakly or not at all. In rev-vdW-DF2, 7 differences between them of over 0.2 eV (0.61 on average) were 25% off, and 100% had the right sign. So rev-vdW-DF2 missed our pass mark (0.2 eV and 25%, with differences under 50% off and 85% right in sign). Trends between faces are barely tested. No measured case had a halogen, a precursor or a large ligand, or was on Mo or a compound.", "That check is of clean faces. Among spectators only two values were checked, water's binding among O on Ru and CO's barrier to burning among O on Rh (with 0.44 of a layer, against the measured 0.5), and the mean absolute error was 0.18 eV (20% of the mean size) in rev-vdW-DF2, 0.33 (37%) in r²SCAN+rVV10, 0.18 (21%) in optB88-vdW and 0.27 (30%) in RPBE. These are too few for a pass.", "A lower arrangement may exist. A fragment that is no step's reactant has seldom had such a start.", "Of 161 random states and tops on covered faces, a search twice as long from another seed found one lower by over 0.1 eV for 29 (18%), by 1.12 eV at most, and only a higher one for 25. It found one for 1 of the 2 that had none.", "In 14 random cases with no spin in the narrower cells, VASP's r²SCAN+rVV10 gave the saddles' heights over their two ends within 0.008 eV of this program's on average (1.0% of their mean size), and 0.04 eV at worst."], "search": "The learned potential PET-MAD relaxed 56 starts, and then 32 changes to the lowest. Some were set aside, as it bonded to a spectator (25 starts). Another learned potential relaxed the lowest again. DFT relaxed 5 of the proposed structures.", "reaction": "HCl(g) → HCl*", "its_energy_eV": {"covered": {"rev-vdW-DF2": -0.23, "r²SCAN+rVV10": -0.25, "optB88-vdW": -0.29, "RPBE": 0.06, "range": "0.35 eV, 169% of their mean size (0.06 eV without RPBE)", "signs": "differ, but only by RPBE's"}, "clean": {"rev-vdW-DF2": -0.33, "r²SCAN+rVV10": -0.44, "optB88-vdW": -0.34, "RPBE": 0.16}}, "rise_from_the_clean_face_eV": {"rev-vdW-DF2": 0.09, "r²SCAN+rVV10": 0.19, "optB88-vdW": 0.06, "RPBE": -0.1, "range": "0.29 eV, 264% of their mean size (0.13 eV without RPBE)", "signs": "differ, but only by RPBE's"}, "in_rev-vdW-DF2": {"bonded": "it lies clear of the slab", "bonded_on_the_clean_face": "Cl to 1 Rh", "bonds_to_the_slab_Å": "none, and the nearest contact is 3.71 Å", "own_bonds_Å": {"Cl1–H2": 1.31}, "bader_charge_e": -0.02, "bader_charges_e": {"Cl1": -0.33, "H2": 0.31}, "work_function_eV": {"the_layer_alone": 5.65, "with_it": 6.06}, "wavenumbers_cm-1": "42 49 76 356 380 2559", "to_the_nearest_spectators_Å": ["H2–Cl(l) 2.24", "Cl1–Cl(l) 3.59", "Cl1–Cl(l) 3.64"], "structure_Å": "Cl1 0.00 0.00 4.24; H2 -0.88 -0.59 3.47; Cl(l) -2.43 -1.71 2.30; Cl(l) 1.47 -2.22 1.83; Cl(l) 1.51 2.28 1.84"}, "notes": ["HCl* is bound differently on the clean face (Cl to 1 Rh), so the two faces' values are of unlike states."], "run_times": ["a search for a fragment's layers with the learned potential PET-MAD (80 atoms): 1,320 s on 16 vCPUs (AMD EPYC).", "anneals by molecular dynamics, and relaxations with a learned potential, and not DFT (71 atoms): 82 s on one shared H100.", "relaxations with a learned potential, and not DFT, 2 runs (71 to 73 atoms): 2 s each on one shared H100.", "rev-vdW-DF2 relaxation of a slab in our DFT code, 9 runs (71 to 73 atoms): 32 to 101 s each on 16 vCPUs (AMD EPYC).", "rev-vdW-DF2 single point on a slab in our DFT code, with a search for lower electronic states, 4 runs (71 to 73 atoms): 25 to 313 s each on 16 vCPUs (AMD EPYC).", "a search for a fragment's poses with the learned potential PET-MAD (66 atoms): 140 s on 16 vCPUs (AMD EPYC).", "a search for a fragment's poses among spectators with the learned potential PET-MAD (73 atoms): 225 s on 16 vCPUs (AMD EPYC).", "r²SCAN+rVV10 single point on a slab in our DFT code, with a search for lower electronic states, 2 runs (71 to 73 atoms): 118 to 143 s each on 16 vCPUs (AMD EPYC).", "optB88-vdW single point on a slab in our DFT code, with a search for lower electronic states, 2 runs (71 to 73 atoms): 44 to 50 s each on 16 vCPUs (AMD EPYC).", "RPBE single point on a slab in our DFT code, with a search for lower electronic states, 2 runs (71 to 73 atoms): 26 to 34 s each on 16 vCPUs (AMD EPYC).", "rev-vdW-DF2 force constants of an adsorbate by finite differences in our DFT code (73 atoms): 148 s on 16 vCPUs (AMD EPYC)."]}